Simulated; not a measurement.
{"what": "Modifying a surface, as before an etch: O replaced by 2 F, on bare monoclinic HfO₂(-111)", "coverage": "7 exchanges in the cell, which is 5.3 per nm², or 7/3 for each (1×1) cell of the unreconstructed face", "series": "The coverage changes, through 1, 2, 4, 7, 9 and 14 in the cell.", "method": "Plane-wave PAW DFT in our DFT code, with a smooth cutoff centred on 570 eV, a Γ-centred 2×2 mesh, a dipole correction, and Gaussian smearing of 0.02 eV, extrapolated to zero. Slabs and gases were relaxed in r²SCAN+rVV10. RPBE, rev-vdW-DF2 and HSE06 are single points on the r²SCAN+rVV10 structures and lattice, and of those only rev-vdW-DF2 has dispersion. The cell keeps the untreated lattice, so a modified layer can be strained. Energies have no zero-point, thermal or spin–orbit terms, and none is a barrier. Each slab's energy had a search for lower electronic states, spin-polarised ones included (a lighter one in HSE06). Each gas is the lowest of a few shapes, in each functional's own lowest spin, which needn't be the measured ground state.", "starting_surface": "Hf₃₆O₇₂, over 131.0 Å². The slab was cut from the bulk crystal, with 3 trilayers, of which the lowest is held. Its back is bare and relaxed.", "search": "Basin hopping with short anneals, on the learned potentials PET-MAD-XS and PET-MAD-S (1.6), which have no spin, tried 14,226 structures, with the added atoms on the surface, in its bonds and beneath it. From the lowest, 200 more were tried on another learned potential. The lowest structures on like materials and with other added elements were also tried here, first on a learned potential. The surface's own atoms could move, but none was added or lost beyond the exchange, which fixes only the net composition. A structure didn't count if a molecule had come off, if two like added atoms had bonded, if one lay among the held atoms, or if it stood over 6 Å above the starting top. DFT calculated 19 of them and relaxed 18, with PET-MAD-S choosing the optimiser's steps. The lowest in this cell needn't be the real surface's form, nor one that it can reach.", "known_errors": "This surface's values haven't been checked against measurements. On elemental metals, r²SCAN+rVV10 overbound 14 measured adatoms by a mean 12% of their bonds (0.41 eV), and RPBE erred by 5%. Against nine measured enthalpies of reactions among main-group gases, the bare electronic energies were off by a mean 2% (0.16 eV) in r²SCAN+rVV10, 8% in RPBE, 5% in rev-vdW-DF2 and 2% in HSE06. Against four of tungsten's fluorides, which also lack spin–orbit coupling, r²SCAN+rVV10 overbound by a mean 7% (0.9 eV). Removal energies haven't been checked against measurements, and aren't etch rates. They can jump by several eV between coverages, with how well the hole heals. Of about 1,600 whose remaining atoms another calculation also reached, a fifth were over 10% lower with the rest in its lowest known form. RPBE's removal energies can be far below the others'. In one test each on Si, TiN and HfO₂, relaxing the slabs in RPBE at its own volume raised them by 1, 5 and 19% (up to 0.65 eV), which closed under a fifth of that difference. A second search, twice as hard and from another seed, ended over 0.05 eV a cell above or below the first in 3 of 78 plain overlayers, and in 33 of 76 rebuilt layers. Those 33 differed by a median 3% of the mean reaction energy (0.04 eV), and four by over 10%. On the same structures and one k-point, VASP differed from our DFT code by a mean 0.7% in both 173 reaction energies (0.01 eV) and 100 removal energies (0.03 eV). Lower structures can still have been missed. A rebuilt layer's shift of levels depends on the structure that its search ended in, which all the methods share. In 76 such layers a second search moved it by a mean 22% (0.24 eV) in r²SCAN+rVV10, and by up to 2 eV, with a change of sign. It moved 78 plain overlayers' shifts by a mean 4%, and seven of those by 0.05 to 0.5 eV.", "lowest_structure_in_r²SCAN+rVV10": "Back bonds broken in the cell, besides those of the atoms that were exchanged: 0. Added atoms that lie beneath a neighbour: 2.", "reaction_energies_eV (negative is downhill)": [{"reaction": "O(surface) + 2 HF(g) → 2 F(surface) + H₂O(g)", "mean_from_the_starting_surface": {"r²SCAN+rVV10": -2.07, "RPBE": -1.42, "rev-vdW-DF2": -1.77, "HSE06": -1.77}, "methods_on_its_sign": "they agree", "mean_from_4_to_7_in_the_cell": {"r²SCAN+rVV10": -1.64, "RPBE": -1.06, "rev-vdW-DF2": -1.36, "HSE06": -1.35}}, {"reaction": "O(surface) + F₂(g) → 2 F(surface) + 1/2 O₂(g)", "mean_from_the_starting_surface": {"r²SCAN+rVV10": -5.21, "RPBE": -4.45, "rev-vdW-DF2": -4.77, "HSE06": -4.97}, "methods_on_its_sign": "they agree"}], "taking_off_an_atom": {"about": "The energy to take one atom of the surface into the gas, alone or with ligands from within 5 Å. PET-MAD-S ranked up to 12 unlike atoms that have enough within that reach, mostly with only their own and the nearest others, and DFT relaxed what the easiest of those left behind. That had no further search, so each value is an upper bound on its reaction's energy in this cell. A lone atom was taken from a modified site. Bonds and moves are net changes, since a like atom can drop into the hole. Only these products were tried.", "from_this_surface": [{"leaves_as": "HfF₄(g)", "its_unpaired_electrons_in_r²SCAN+rVV10": 0, "energy_eV": {"r²SCAN+rVV10": 5.47, "RPBE": 2.27, "rev-vdW-DF2": 4.46, "HSE06": 4.09}, "methods_on_the_sign": "they agree", "bonds_cut": {"Hf–O": 3, "Hf–F": 5}, "its_ligands": "It had 4 of its 4 ligands, but by the net change it left 1 of those behind, and took 1 from other atoms.", "atoms_tried": 12, "largest_move_of_the_rest_Å": 1.08}]}, "the_modified_layer": {"about": "All in r²SCAN+rVV10, as means over each group. For the surface's own atoms, two numbers are the values before and after the modification. Bonds are judged by distance. A back bond joins two of the starting surface's atoms, other than H and terminal groups, and counts as broken once it's 25% longer or another atom has gone into it. ICOHP (more negative for a stronger covalent bond, and not a bond energy) and the bond order ICOBI come from our DFT code's own, still provisional projection, and compare only between bonds of the same elements. Bader's charges are left out where their basins are in doubt. Löwdin's depend on the projection, and show only trends.", "added_atoms": [{"atoms": "6 F, bonded to 2 Hf", "height_over_those_Å": 1.23, "Bader_charge_e": -0.75, "Löwdin_charge_e": -0.45, "F–Hf": {"length_Å": 2.144, "range_Å": [2.01, 2.32], "ICOHP_eV": -3.94, "ICOBI": 0.41}}, {"atoms": "4 F, bonded to 1 Hf", "height_over_those_Å": 1.82, "Bader_charge_e": -0.7, "Löwdin_charge_e": -0.43, "F–Hf": {"length_Å": 1.903, "ICOHP_eV": -7.24, "ICOBI": 0.85}}, {"atoms": "2 F, bonded to 3 Hf", "height_over_those_Å": -0.32, "Bader_charge_e": -0.79, "Löwdin_charge_e": -0.43, "F–Hf": {"length_Å": 2.212, "range_Å": [2.12, 2.35], "ICOHP_eV": -2.98, "ICOBI": 0.28}}, {"atoms": "1 F, bonded to 3 Hf, with at least one of those over 0.6 Å above it", "height_over_those_Å": -0.26, "Bader_charge_e": -0.81, "Löwdin_charge_e": -0.48, "F–Hf": {"length_Å": 2.3, "range_Å": [2.18, 2.45], "ICOHP_eV": -2.6, "ICOBI": 0.25}}, {"atoms": "1 F, bonded to 3 Hf, with at least one of those over 0.6 Å above it", "height_over_those_Å": -0.22, "Bader_charge_e": -0.79, "Löwdin_charge_e": -0.44, "F–Hf": {"length_Å": 2.236, "range_Å": [2.14, 2.4], "ICOHP_eV": -2.92, "ICOBI": 0.28}}], "lowest_and_highest_added_atom_over_the_starting_top_Å": [-2.47, 1.4], "mean_distance_to_the_nearest_like_added_atom_Å": {"F": 2.51}, "the_surface's_atoms": [{"atoms": "3 Hf, bonded to 1 F of the added atoms", "rise_Å": -0.14, "Bader_charge_e": [2.7, 2.74], "change_of_Löwdin_charge_e": 0.07, "back_bonds_an_atom": {"before": 7.0, "kept": 6.0, "lost_in_the_exchange": 1.0}, "kept_back_bonds": {"to": "O", "length_Å": [2.189, 2.135], "ICOHP_eV": [-3.98, -4.49], "ICOBI": [0.471, 0.538]}}, {"atoms": "7 Hf, bonded to 2 F of the added atoms", "rise_Å": 0.07, "Bader_charge_e": [2.69, 2.76], "change_of_Löwdin_charge_e": 0.04, "back_bonds_an_atom": {"before": 6.1, "kept": 5.0, "lost_in_the_exchange": 1.1}, "kept_back_bonds": {"to": "O", "length_Å": [2.119, 2.128], "ICOHP_eV": [-4.68, -4.53], "ICOBI": [0.578, 0.538]}}, {"atoms": "2 Hf, bonded to 3 F of the added atoms", "rise_Å": -0.05, "Bader_charge_e": [2.69, 2.8], "change_of_Löwdin_charge_e": 0.13, "back_bonds_an_atom": {"before": 6.0, "kept": 4.0, "lost_in_the_exchange": 2.0}, "kept_back_bonds": {"to": "O", "length_Å": [2.149, 2.085], "ICOHP_eV": [-4.47, -5.03], "ICOBI": [0.555, 0.618]}}, {"atoms": "1 Hf, bonded to 5 F of the added atoms", "rise_Å": 0.44, "Bader_charge_e": [2.69, 2.82], "change_of_Löwdin_charge_e": 0.17, "back_bonds_an_atom": {"before": 6.0, "kept": 3.0, "lost_in_the_exchange": 3.0}, "kept_back_bonds": {"to": "O", "length_Å": [2.203, 2.172], "ICOHP_eV": [-3.9, -4.24], "ICOBI": [0.468, 0.518]}}], "broken_back_bonds_in_the_cell": 0}, "levels_eV": {"about": "The edges are the highest filled and lowest empty levels on the mesh, from the vacuum over the top face. The whole slab's are often states of its untreated back. They are a thin slab's, which may be surface states, and aren't the bulk's ionisation energy or electron affinity.", "edges": {"r²SCAN+rVV10": {"before": {"whole_slab": [-6.84, -2.36]}, "after": {"whole_slab": [-8.43, -4.0]}}, "HSE06": {"before": {"whole_slab": [-7.53, -1.91]}, "after": {"whole_slab": [-9.24, -3.66]}}}, "rise_of_the_vacuum_level_over_the_held_atoms'_potential": {"r²SCAN+rVV10": 1.58, "RPBE": 1.54, "rev-vdW-DF2": 1.49, "HSE06": 1.71}}, "other_structures": {"others_that_r²SCAN+rVV10_relaxed_to_within_0.01_to_0.2_eV_a_cell": 10, "some_with_other_sites_or_bonds (which needn't be the next lowest)": [{"r²SCAN+rVV10_energy_above_this_one_eV_a_cell": 0.01, "added_atoms": "5 F bonded to 1 Hf; 5 F bonded to 2 Hf; 3 F bonded to 3 Hf, with at least one of those over 0.6 Å above it; 1 F bonded to 3 Hf. Broken bonds of the surface's own: 0."}, {"r²SCAN+rVV10_energy_above_this_one_eV_a_cell": 0.34, "added_atoms": "5 F bonded to 1 Hf; 5 F bonded to 2 Hf; 4 F bonded to 3 Hf. Broken bonds of the surface's own: 0."}]}, "structure": {"about": "Relaxed in r²SCAN+rVV10, in Cartesian Å, and without its 39 deepest atoms.", "cell": [[11.87, 0.0, 0.0], [-4.945, 11.033, 0.0], [0.0, 0.0, 28.0]], "added": ["F 4.97 7.36 12.17", "F 4.52 3.68 11.62", "F -1.26 7.51 11.54", "F 10.03 0.19 11.53", "F 2.80 6.48 11.06", "F -2.50 10.16 10.96", "F 8.72 2.79 10.95", "F 0.24 2.49 10.77", "F 0.84 9.84 10.76", "F 6.67 6.17 10.68", "F 4.30 5.30 9.61", "F -1.39 8.89 9.34", "F 9.87 1.53 9.33", "F 6.05 6.52 8.31"], "others": ["O 3.79 9.03 10.31", "Hf 4.85 7.28 10.31", "O 9.50 5.25 10.26", "O 3.21 1.62 10.23", "O 6.32 8.76 9.92", "O 5.71 1.42 9.91", "O 0.09 5.09 9.91", "Hf -1.31 3.53 9.83", "Hf -0.68 10.91 9.81", "Hf 4.51 3.17 9.78", "Hf 5.14 10.50 9.76", "Hf -1.11 6.83 9.76", "O 0.22 0.12 9.44", "Hf -3.66 9.39 9.41", "Hf 1.96 5.74 9.39", "Hf 7.58 2.03 9.39", "O 6.50 3.80 9.39", "O 0.83 7.49 9.38", "Hf 7.80 5.38 9.19", "Hf 2.09 9.08 9.17", "Hf 1.46 1.73 9.17", "O 2.47 3.73 8.97", "O -3.21 7.35 8.95", "O 8.01 0.02 8.95", "O 3.23 7.29 8.62", "O -2.37 10.96 8.54", "O 8.89 3.60 8.53", "O -0.16 2.88 8.27", "O 0.47 10.24 8.26", "O 4.47 2.81 7.64", "O -1.17 6.47 7.63", "O 5.12 10.19 7.63", "O -3.98 9.26 7.31", "O 7.24 1.93 7.30", "O 1.64 5.59 7.28", "O 7.96 5.53 7.08", "O 2.42 9.19 7.07", "O 1.77 1.85 7.07", "Hf 2.81 3.76 6.79", "Hf 8.41 0.09 6.79", "Hf -2.80 7.45 6.78", "O 4.08 5.36 6.61", "O -1.56 9.04 6.55", "O 9.65 1.69 6.54", "Hf 2.94 7.20 6.51", "Hf -2.68 10.87 6.46", "Hf 8.53 3.52 6.45", "Hf 0.37 9.63 6.28", "Hf -0.29 2.28 6.27", "Hf 5.97 5.93 6.21", "O 4.88 7.76 6.19", "O -1.41 4.11 6.14", "O 4.19 0.43 6.13", "Hf 6.13 9.39 6.06", "Hf 5.47 2.02 6.06", "Hf -0.12 5.71 6.05", "O 0.89 7.63 5.75", "O 0.24 0.28 5.75", "O 6.49 3.95 5.72", "O 6.65 0.18 5.51", "O 1.05 3.85 5.51", "O 7.31 7.53 5.50"]}, "run_times": ["r²SCAN+rVV10 relaxation of the starting surface in our DFT code, with other functionals' single points (108 atoms): 774 s on 16 vCPUs (AMD EPYC).", "r²SCAN+rVV10 relaxations of a gas in our DFT code, with other functionals' single points, 5 runs (2 to 5 atoms): 143 to 1,851 s each on 8 vCPUs (AMD EPYC).", "relaxations with the treatment undone, on the learned potential PET-MAD-S (1.6): 129 s on 16 vCPUs (AMD EPYC).", "HSE06 single points in our DFT code, from r²SCAN+rVV10's states, 2 runs (108 to 115 atoms): 64 to 115 s each on one H200.", "basin hopping on the learned potentials PET-MAD-XS and PET-MAD-S (1.6), 2 runs (115 atoms): 2,533 to 3,071 s each on 16 vCPUs (AMD EPYC).", "random changes to structures, with no calculation: 9 s on 4 vCPUs (AMD EPYC).", "relaxations with a learned potential, and not DFT, 3 runs (115 atoms): 2 to 29 s each on one shared H100.", "r²SCAN+rVV10 relaxations of a coverage's candidates in our DFT code, with other functionals' single points (115 atoms): 2,978 s on 16 vCPUs (AMD EPYC).", "r²SCAN+rVV10 relaxations of the surfaces that products leave behind, in our DFT code, with other functionals' single points (110 atoms): 666 s on 16 vCPUs (AMD EPYC)."]}